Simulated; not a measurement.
{"formula": "Ca3Mo2O7", "space_group": "Cmc2_1", "property": "a calculation that gave no result", "of": {"calculation": "magnetocrystalline anisotropy", "settings": {"functional": "r2SCAN", "self-consistent": false}}, "method": {"name": "magnetocrystalline anisotropy, for the crystal as relaxed in r²SCAN+U (U = 2.7 eV on Mo)", "program": "dft"}, "notes": ["The remaining notes are on the crystal's structure and ground state.", "The gap in r²SCAN+U may be too narrow, but a U on Mo or W can also open a gap in a crystal that is really a metal.", "r²SCAN+U can choose the wrong magnetic order, or give one to a crystal that really has none."], "structure": {"cell": {"a": 19.358, "b": 5.535, "c": 5.687}, "sites": [["Ca", "4a", 0, 0.2346, 0], ["Ca", "8b", 0.1888, 0.2424, 0.1084], ["Mo", "8b", 0.1009, 0.2514, 0.5555], ["O", "4a", 0, 0.3444, 0.5842], ["O", "8b", 0.0798, 0.0556, 0.2641], ["O", "8b", 0.1199, 0.4468, 0.843], ["O", "8b", 0.2, 0.1631, 0.5186]], "relaxed_in": "r²SCAN+U (U = 2.7 eV on Mo)", "starting_structure": "a calculated one from the Materials Project"}, "ground_state": {"method": "r²SCAN+U", "program": "dft", "energy_above_hull_meV_per_atom": 12, "magnetic_order": "antiferromagnetic"}, "notes_on_the_results": {"notes": ["The anisotropy is not settled, since the spins' response to spin–orbit coupling could not be solved in second variation. Self-consistent runs, which don't need that response, weren't made."]}, "run_times": {"this_calculation": ["r²SCAN single point with force-theorem magnetic anisotropy, stopped by an error (24 atoms, 36 k-points, spin-polarised): 68 s on 16 vCPUs (AMD EPYC).", "r²SCAN single point, 2 runs (24 atoms, spin-polarised): 38 s (36 k-points) and 56 s (75 k-points) on 16 vCPUs (AMD EPYC).", "pymatgen, Ewald sums of magnetic dipoles: 1 s on 4 vCPUs (AMD EPYC).", "Together these used 43 vCPU-minutes."]}}